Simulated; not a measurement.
{"formula": "ZrSnS3", "space_group": "P2_1/m", "property": "relaxed structure and formation energy", "method": {"name": "r²SCAN+rVV10", "program": "dft", "known_error": "On layered crystals in our tests, it missed measured formation enthalpies by 0.08 eV per atom and volumes by 1.9% on average. Its competing phases and elements may have used any of our builds. Put on one zero, their energies agreed within 0.13 meV per atom in nine of ten, but about one magnetic run in fifty ended in another state."}, "notes": ["A learned potential took the relaxation's first steps, and DFT finished it. No distortion of lower symmetry was looked for, except any that an order of spins or orbitals brings, so the crystal may be unstable against one.", "The values with spin–orbit coupling rest on a further run, with no atom moved. All the others leave it out.", "The hull is built from a list of measured and predicted phases of these elements, in the same method. Most of those were relaxed by a learned potential and then loosely by DFT, which in a few left the potential's cell as it was.", "In our tests the cohesive energies of 22 transition metals missed by 0.4 eV per atom on average, and a compound carries its elements' errors in proportion.", "A label such as S1 counts that element's sites, in the structure's order."], "caution": "Some of these results are doubtful; see the notes after them.", "values": {"formation_energy_eV_per_atom": -1.221, "energy_above_hull_meV_per_atom": 80, "cohesive_energy_eV_per_atom": 4.96, "band_gap_eV": 0.28, "gap_is_direct": false, "least_direct_gap_eV": 0.53, "density_g_per_cm3": 4.23, "volume_Å3_per_atom": 24.01, "magnetic_order": "none", "formation_energy_with_spin_orbit_eV_per_atom": -1.217, "band_gap_with_spin_orbit_eV": 0.28, "least_direct_gap_with_spin_orbit_eV": 0.53, "dimensions_of_bonding": 2, "is_polar": false, "nearest_neighbours_Å": {"Zr–S": 2.52, "Sn–S": 2.6}, "neighbours": {"Zr": "6 S at 2.52 to 2.64 Å [ZrS₆ octahedron, angles 82 to 98°]", "Sn": "6 S (4 at 2.60 to 2.88 and 2 at 3.30 Å)", "S1": "2 Zr at 2.52 Å (95° apart) and 1 Sn at 2.81 Å", "S2": "1 Zr at 2.55 Å and 2 Sn at 2.60 Å", "S3": "3 Zr (1 at 2.63 and 2 at 2.64 Å) and 3 Sn (1 at 2.88 and 2 at 3.30 Å)"}, "shortest_distances_of_other_pairs_Å": {"Zr–Zr": 3.72, "Sn–Sn": 3.72, "Zr–Sn": 3.93}, "lowest_mixture_of_other_formulas": [{"formula": "ZrS2", "space_group": "P-3m1", "share_of_atoms": 0.6, "formation_energy_eV_per_atom": -1.796, "structure_is_from": "the Materials Project"}, {"formula": "SnS", "space_group": "Pnma", "share_of_atoms": 0.4, "formation_energy_eV_per_atom": -0.522, "structure_is_from": "the Materials Project"}], "energy_above_that_mixture_meV_per_atom": 65}, "measured": ["Measured on ZrSnS3 (Pnma): band gap 1.16 eV (powder, optical measurement).", "Measured on ZrSnS3 (Pnma): band gap 1.21 eV (powder, optical measurement).", "Measured on ZrSnS3 (orthorhombic, Pnma): density 4.302 g/cm³ (calculated from X-ray cell).", "Measured on ZrSnS3 (Pnma): volume 23.63 Å³/atom (295 K, diffraction)."], "structure": {"cell": {"a": 7.215, "b": 3.723, "c": 8.948, "beta": 92.67}, "sites": [["Zr", "2e", 0.0651, 0.25, 0.1909], ["Sn", "2e", 0.4548, 0.25, 0.8016], ["S", "2e", 0.0917, 0.25, 0.6732], ["S", "2e", 0.3743, 0.25, 0.3418], ["S", "2e", 0.7973, 0.25, 0.9804]], "relaxed_in": "r²SCAN+rVV10", "before_relaxation": {"source": "a calculated one from the Alexandria database", "space_group": "P2_1/m", "cell": {"a": 7.237, "b": 3.756, "c": 9.596, "beta": 92.32}, "sites": [["Zr", "2e", 0.0671, 0.25, 0.1789], ["Sn", "2e", 0.4535, 0.25, 0.8125], ["S", "2e", 0.0885, 0.25, 0.6926], ["S", "2e", 0.3718, 0.25, 0.3223], ["S", "2e", 0.794, 0.25, 0.9833]]}}, "notes_on_the_results": {"notes": ["With a gap as narrow as this crystal's, r²SCAN+rVV10 can put the wrong valley lowest, as it does in Ge.", "Through its 6 S, Zr shares edges with 4 Zr and 5 Sn, and corners with 3 Sn. Through its 6 S, Sn shares edges with 5 Zr and 4 Sn, and corners with 3 Zr.", "The strongest bonds, judged by their lengths, form layers, and the shortest contact between those is S–S at 3.68 Å.", "The formation energy is relative to ω-Zr (lower in r²SCAN+rVV10 than its usual form), grey Sn and orthorhombic S₈.", "The crystal lies 80 meV per atom above another structure of this formula, a measured one (COD 2001131) in space group Pnma. That structure has a formation energy of −1.301 eV per atom and 23.9 Å³ per atom, and is listed with 20 atoms in its primitive cell. On its own mesh of k-points, that structure's gap is 1.2 eV in r²SCAN+rVV10.", "No moments survive from a start with parallel spins.", "The band gap is indirect, from the zone-boundary point k = (0.5, 0, 0) to Γ. The least direct gap lies at a point near k = (0.5, 0.03, 0). Here k is in the reciprocal axes of the conventional cell.", "In r²SCAN+rVV10, a gap as narrow as this crystal's is often half the real one, or less."]}, "run_times": {"relaxation_and_ground_state": ["The learned potential PET-MAD, first guess at the structure, which DFT may not use (10 atoms): 12 s on 4 vCPUs (AMD EPYC).", "r²SCAN+rVV10 single point, 4 runs (10 atoms): from 9 s (60 k-points) to 16 s (40 k-points, spin-polarised) on 4 vCPUs (AMD EPYC), summing to 48 s.", "r²SCAN+rVV10 single point (10 atoms, 192 k-points): 8 s on 16 vCPUs (AMD EPYC).", "r²SCAN+rVV10 relaxation, 2 runs (10 atoms): 8 s (150 k-points, 2 steps) and 11 s (84 k-points, 8 steps) on 16 vCPUs (AMD EPYC).", "r²SCAN+rVV10 single point with band energies (10 atoms, 108 k-points, bands at 162 k-points): 9 s on 16 vCPUs (AMD EPYC).", "r²SCAN+rVV10 single point with band energies (10 atoms, 108 k-points, bands at 10 k-points): 17 s on 4 vCPUs (AMD EPYC).", "r²SCAN+rVV10+SOC single point with band energies (10 atoms, 60 k-points, bands at 15 k-points): 9 s on 16 vCPUs (AMD EPYC).", "Together these used 17 vCPU-minutes."]}}